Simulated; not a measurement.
{"formula": "Sr3Co2O4Cl2", "space_group": "I4/mmm", "property": "Bader charges", "method": {"name": "r²SCAN+U (U = 2.3 eV on Co), with Bader's analysis of the density", "program": "our DFT code", "known_error": "In our tests on over 100 crystals, our DFT code's and VASP's mean charges of an element differed by 0.01 e in the median, and by about 0.3 e at most, in perchlorates, where our DFT code's match a calculation with all the electrons."}, "notes": ["A Bader charge is not an oxidation state: in a salt it's usually smaller, and in an alloy it also counts how the atoms share the space.", "Our own script averages the atoms' charges, and gives any maximum of the density on a bond between two like atoms of a non-metal or metalloid to those atoms.", "The remaining notes are on the crystal's structure and ground state.", "In our tests on oxides, the gap in r²SCAN with a U missed measured ones by 0.5 eV on average, and was about as often too wide as too narrow.", "r²SCAN+U can choose the wrong magnetic order, or give one to a crystal that really has none."], "structure": {"cell": {"a": 4.013, "c": 22.365}, "sites": [["Sr", "2a", 0, 0, 0], ["Sr", "4e", 0, 0, 0.1505], ["Co", "4e", 0, 0, 0.4249], ["O", "8g", 0, 0.5, 0.0768], ["Cl", "4e", 0, 0, 0.2973]], "relaxed_in": "r²SCAN+U (U = 2.3 eV on Co)", "starting_structure": "a calculated one from the Materials Project"}, "values": {"mean_charges_e": {"Sr": 1.59, "Co": 1.22, "O": -1.39, "Cl": -0.82}, "mean_basin_volumes_Å3": {"Sr": 16.4, "Co": 11.2, "O": 13.1, "Cl": 28.0}}, "ground_state": {"method": "r²SCAN+U", "program": "our DFT code", "energy_above_hull_meV_per_atom": 26, "magnetic_order": "antiferromagnetic"}, "run_times": {"this_property": ["Our DFT code, r²SCAN+U single point with Bader charges (22 atoms, 100 k-points, spin-polarised): 61 s on 16 vCPUs (AMD EPYC)."]}}